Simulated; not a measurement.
{"formula": "WB2", "space_group": "P6_3/mmc", "property": "surface energy and work function", "of": {"face": "(1 0 -1 0)", "termination": "half a plane of B, with W2B3 at 0.87 Å beneath it as cut"}, "method": {"name": "r²SCAN on a slab", "program": "dft", "known_error": "In our r²SCAN tests, work functions were 0.2 eV too low on average and up to 0.7 (37 faces of 16 crystals), and five elements' mean surface energies within 21% of measurement; compounds' are untested."}, "notes": ["The surface stress is rough: in our test on one face of a metal, it went from 0.8 to 1.9 N/m with the mesh and the thickness.", "The cut leaves half of one plane on each side, and a face that ends in a whole plane can have very different values.", "The cut breaks 33.3 W–B (2.34 to 2.36 Å), 19.0 W–W (3.01 Å) and 11.9 B–B (1.74 to 1.86 Å) bonds per nm², for the two new faces together.", "The slab is bare and stoichiometric. A learned potential (PET-OMat) chose its cut and starting positions, from which r²SCAN relaxed it. A reconstruction may have been missed, and no other thickness was tried.", "The values leave out spin–orbit coupling.", "The remaining notes are on the crystal's structure and ground state.", "A real form can lie above another if it is made at high pressure or temperature. DFT can also misrank two forms, as r²SCAN puts rutile above anatase, and hcp Co above bcc."], "values": {"surface_energy_J_per_m2": 2.85, "work_function_eV": 4.86, "tensile_surface_stress_averaged_over_directions_N_per_m": 1.6, "outer_atoms_move_out_from_slab_middle_A": {"B": -0.12}}, "structure": {"cell": {"a": 3.012, "c": 13.95}, "sites": [["W", "4f", "1/3", "2/3", 0.6355], ["B", "2b", 0, 0, 0.25], ["B", "2c", "1/3", "2/3", 0.25], ["B", "4f", "1/3", "2/3", 0.0233]], "relaxed_in": "r²SCAN", "starting_structure": "a measured one from the Crystallography Open Database", "slab": {"atoms": 96, "thickness_A": 10.4, "surface_cell": {"a": 6.02, "b": 13.95, "gamma": 90.0}}}, "ground_state": {"method": "r²SCAN", "program": "dft", "energy_above_hull_meV_per_atom": 34, "magnetic_order": "none"}, "notes_on_the_results": {"notes": ["Another cut of this face gives 3.06 J/m², as the mean of its two sides.", "The remaining notes are on the crystal's structure and ground state.", "The crystal lies 34 meV per atom above another structure of this formula, one from our own calculations in space group P6_3/mmc too but with its atoms arranged differently."]}, "run_times": {"this_property": ["The learned potential PET-OMat, screening and relaxations of candidate slabs, 4 runs: from 29 s (at most 112 atoms, 1 face) to 3.6 min (at most 112 atoms, 13 faces) on 16 vCPUs (AMD EPYC), summing to 6.2 min.", "r²SCAN relaxation in a fixed cell, 4 runs (cell with vacuum): from 9 s (12 atoms, 144 k-points, 4 steps) to 11 min (96 atoms, 18 k-points, 7 steps) on 16 vCPUs (AMD EPYC), summing to 18 min.", "r²SCAN single point, 4 runs: from 57 s (24 atoms, 900 k-points) to 3.9 min (96 atoms, 36 k-points, cell with vacuum) on 16 vCPUs, summing to 7.3 min.", "r²SCAN single point, 4 runs (12 atoms): from 9 s (1,620 k-points) to 85 s (1,944 k-points) on 4 vCPUs (AMD EPYC), summing to 2.6 min.", "Together these used 8.4 vCPU-hours.", "These runs were for 4 cuts of its faces together."]}}